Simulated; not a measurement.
{"formula": "PdSO3", "space_group": "C2/m", "property": "effective masses", "method": {"name": "r²SCAN+rVV10 without spin–orbit coupling or phonons, as the bare bands' conductivity masses, averaged over each edge's carriers at 300 K", "program": "The DFT code and BoltzTraP2 26.3.1"}, "notes": ["The layers lie in the ab plane.", "A carrier's mass is the harmonic mean over directions.", "The distance to the next band is the least at one k-point, among the states within 0.1 eV of the edge.", "Values are capped at 50 mₑ. A heavier mass is only rough, and the interpolation's noise can make it far too light.", "Coordinates of k are in the reciprocal axes of the conventional cell."], "caution": "Some of these results are doubtful; see the notes after them.", "values": {"electron_mass_mₑ": 1.2, "electron_masses_by_direction_mₑ": {"at 14° from a": 0.78, "along b": 0.99, "at 14° from the normal to the ab plane": 8.2}, "electron_mass_within_layers_mₑ": 0.9, "electron_density_of_states_mass_mₑ": 1.8, "effective_density_of_conduction_states_at_300_K_per_cm3": 6.3e+19, "conduction_bottom_at": "Γ", "distance_to_the_next_conduction_band_eV": 1.03, "hole_mass_mₑ": 2.2, "hole_masses_by_direction_mₑ": {"along a": 0.84, "along b": 5.9, "normal to the ab plane": "over 50"}, "hole_mass_within_layers_mₑ": 1.5, "hole_density_of_states_mass_mₑ": 6.2, "effective_density_of_valence_states_at_300_K_per_cm3": 3.9e+20, "valence_top_at": "zone-boundary point k = (0, 0, 0.5)", "distance_to_the_next_valence_band_eV": 0.64}, "structure": {"cell": {"a": 6.387, "b": 6.996, "c": 6.944, "beta": 116.46}, "sites": [["Pd", "4e", 0.25, 0.25, 0], ["S", "4i", 0.1629, 0, 0.3388], ["O", "4i", 0.1059, 0, 0.854], ["O", "8j", 0.2628, 0.1779, 0.2877]], "relaxed_in": "r²SCAN+rVV10", "starting_structure": "a calculated one from the Alexandria database"}, "ground_state": {"method": "r²SCAN+rVV10", "program": "dft", "energy_above_hull_meV_per_atom": 129, "magnetic_order": "none"}, "notes_on_the_results": {"notes": ["The valence band comes within 0.02 eV of its top at Γ too.", "Holes, whose edge lies at the zone-boundary point k = (0, 0, 0.5): 0.84 mₑ along a, 5.94 along b and 100 normal to the ab plane, with a harmonic mean of 2.19. Within the layers the mass runs from 0.84 mₑ along a to 5.94 along b, with a harmonic mean of 1.47. Their band comes within 0.02 eV of that edge at Γ, where the gap counts as direct. Their density-of-states mass, with all bands and valleys, is 6.22 mₑ. At the edge's own wavevector, the next band lies 0.75 eV lower. Among the states within 0.1 eV of the edge, that vertical distance falls to about 0.64 eV.", "The gap of these bands, 0.75 eV, is well under HSE06's with spin–orbit coupling, 2.27, so their edges may be other states than the real ones, or have other shapes.", "The remaining notes are on the crystal's structure and ground state.", "Another structure of this formula, one from Alexandria in space group P2_1/m, lies 76 meV per atom below the crystal.", "In our tests on compounds of Rh, Ir, Pd, Pt or Au with oxygen or a halogen, so narrow a gap in r²SCAN+rVV10 was typically 45 to 65% narrower than HSE06's, which may itself be too wide."], "on_the_method": {"known_error": "These bands' gap is far from HSE06's, which our tests don't cover, and a light band's mass can then be off by a factor of two or more."}}, "run_times": {"this_property": ["r²SCAN+rVV10 single point with band energies, 5 runs (10 atoms, 175 k-points): from 5 s (bands at 109 k-points) to 13 s (bands at 320 k-points) on 16 vCPUs, summing to 39 s.", "BoltzTraP2, band interpolation and Boltzmann transport (10 atoms, 2 bands, 621 irreducible k-points): 6 s on 4 vCPUs (AMD EPYC).", "Together these used 11 vCPU-minutes."]}}